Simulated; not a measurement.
{"formula": "C16H16CdO10S", "space_group": "C2", "property": "Seebeck coefficient against doping and temperature", "of": {"carriers": "holes"}, "method": {"name": "Boltzmann equation at a constant relaxation time, on HSE06's bands with spin–orbit coupling, as our own script fitted them to its levels and r²SCAN's", "program": "The DFT code and BoltzTraP2 26.3.1", "known_error": "In our only tests with gaps over 1 eV in r²SCAN, on three oxides and TiCoSb, whose gaps reach 2.2 eV, it fell short of all 14 measured coefficients, typically by a third. Our checks add no k-points between the lines that a note describes, so a value can occasionally be off by several times what they show, above all where many bands cross near an edge, as in a supercell."}, "notes": ["Each mass is that of one parabolic band with as many holes and the same conductivity or Seebeck coefficient.", "While one sign of carrier conducts, the coefficient depends on how the relaxation time changes with energy, and not on its length. The second set of values has scattering in proportion to the density of states, which in doped crystals missed measurements by more, nearly always falling short, and sometimes had the wrong sign.", "The highest power factor is sought among the dopings of 10¹⁷ to 10²¹ per cm³ that give the coefficient the carriers' own sign, and leave the Fermi level within 0.5 eV of the gap.", "Doping only moves the Fermi level in the static crystal's bands, which is crude at 10²¹ per cm³. Phonon drag and polarons are left out, and whether the crystal can be so doped or so heated isn't calculated.", "The remaining notes are on the crystal's structure and ground state.", "The gap in r²SCAN+rVV10 is typically 20 to 30% too narrow, by our tests."], "caution": "Some of these results are doubtful; see the notes after them.", "structure": {"cell": {"a": 11.916, "b": 5.271, "c": 14.355, "beta": 111.28}, "sites": [["Cd", "2a", 0, -0.0322, 0], ["H", "4c", 0.0182, 0.5575, 0.8891], ["H", "4c", 0.0594, 0.593, 0.3642], ["H", "4c", 0.0604, 0.2828, 0.7586], ["H", "4c", 0.1528, 0.6731, 0.9273], ["H", "4c", 0.1275, 0.9809, 0.3099], ["H", "4c", 0.1662, 0.922, 0.7832], ["H", "4c", 0.2121, 0.106, 0.8942], ["H", "4c", 0.25, 0.791, 0.5644], ["C", "4c", 0.0355, 0.5706, 0.6484], ["C", "4c", 0.0887, 0.7137, 0.5942], ["C", "4c", 0.1034, 0.3941, 0.7177], ["C", "4c", 0.1676, 0.3091, 0.1079], ["C", "4c", 0.2101, 0.6825, 0.6085], ["C", "4c", 0.2248, 0.3619, 0.7315], ["C", "4c", 0.2218, 1.0086, 0.322], ["C", "4c", 0.2437, 0.0139, 0.8398], ["O", "4c", 0.0655, 0.2975, 0.1151], ["O", "4c", 0.0666, 0.7128, 0.9105], ["O", "4c", 0.0809, 0.0595, 0.4639], ["O", "4c", 0.2003, 0.1497, 0.057], ["O", "4c", 0.2013, 0.6906, 0.2043], ["S", "2b", 0, 0.922, 0.5]], "relaxed_in": "r²SCAN+rVV10", "starting_structure": "a measured one from the Crystallography Open Database"}, "values": {"net_doping_per_cm3": [1e+18, 1e+19, 1e+20, 1e+21], "seebeck_coefficient_microvolt_per_K": {"300 K": [719, 520, 320, 106], "600 K": [732, 533, 333, 118], "900 K": [734, 535, 335, 120]}, "seebeck_coefficient_with_scattering_by_density_of_states_microvolt_per_K": {"300 K": [746, 548, 347, 127], "600 K": [745, 546, 346, 127], "900 K": [741, 542, 342, 124]}, "seebeck_coefficient_by_axis_microvolt_per_K": {"best conducting": {"300 K": [719, 520, 320, 106], "600 K": [732, 533, 333, 118], "900 K": [734, 535, 335, 119]}, "second": {"300 K": [null, null, null, null], "600 K": [null, null, null, null], "900 K": [null, null, null, null]}, "third": {"300 K": [null, null, null, null], "600 K": [null, null, null, null], "900 K": [null, null, null, null]}}, "conductivity_over_relaxation_time_1e18_per_ohm_m_s": {"300 K": [0.0027, 0.027, 0.27, 2.5], "600 K": [0.0022, 0.022, 0.22, 2.0], "900 K": [0.0018, 0.018, 0.18, 1.5]}, "conductivity_over_relaxation_time_by_axis_1e18_per_ohm_m_s": {"best conducting": {"300 K": [0.0081, 0.081, 0.81, 7.6], "600 K": [0.0067, 0.067, 0.66, 5.9], "900 K": [0.0053, 0.053, 0.53, 4.5]}, "second": {"300 K": [null, null, null, null], "600 K": [null, null, null, null], "900 K": [null, null, null, null]}, "third": {"300 K": [null, null, null, null], "600 K": [null, null, null, null], "900 K": [null, null, null, null]}}, "fermi_level_below_the_valence_band_top_eV": {"300 K": [-0.18, -0.12, -0.06, 0.02], "600 K": [-0.38, -0.26, -0.14, 0.0], "900 K": [-0.59, -0.41, -0.23, -0.02]}, "conductivity_mass_in_electron_masses": {"300 K": [10, 10, 10, 11], "600 K": [13, 13, 13, 14], "900 K": [16, 16, 16, 19]}, "seebeck_mass_in_electron_masses": {"300 K": [5.7, 5.7, 5.6, 3.9], "600 K": [3.2, 3.2, 3.1, 2.2], "900 K": [2.1, 2.1, 2.1, 1.5]}, "highest_power_factor_over_relaxation_time_1e10_W_per_m_K2_s": {"300 K": 4.1, "600 K": 3.7, "900 K": 3.0}, "doping_at_that_power_factor_per_cm3": {"300 K": 4e+20, "600 K": 4e+20, "900 K": 4e+20}, "seebeck_coefficient_at_that_power_factor_microvolt_per_K": {"300 K": 192, "600 K": 198, "900 K": 200}, "gap_of_these_bands_eV": 4.6}, "ground_state": {"method": "r²SCAN+rVV10", "program": "dft", "energy_above_hull_meV_per_atom": 216, "magnetic_order": "none"}, "notes_on_the_results": {"notes": ["The holes are so heavy that they may hop rather than move in bands, which the calculation assumes.", "The bands are r²SCAN's, corrected by a fit to HSE06's own levels at 36 k-points. Near the edges the fit misses a point that is left out of it by about 1 meV, on average.", "The bands have a gap of 4.60 eV, against a gap of 3.83 eV in r²SCAN with spin–orbit coupling.", "The sums count the calculated bands' states within 1.2 eV of the band edges, with BoltzTraP2's limit on the Fermi function's argument (fd._FD_XMAX) set to 60. For the second set, our script finds the mean squared velocity at each energy in bins of 0.005 meV, on up to eight randomly shifted k-meshes.", "BoltzTraP2 interpolated the bands from 271 k-points that symmetry leaves distinct, and misses further points near the edges by about 1 meV. The crystal's lattice planes lie up to 13.4 Å apart, so each k-point near a band edge was put on a line of 16 across the zone, at right angles to those planes. As a check, the sums were repeated with lines of half as many, and with a Fourier series that is smoother from one line to the next, each time with other random shifts. That changes the given tables of Seebeck coefficients and conductivities by 3% or less, with a coefficient's size taken as at least 86 μV/K and at most 500. The values along an axis are null wherever it conducts under 2% as well as the best, since the fit's errors of a few meV can exceed the bands' own dispersion along it.", "The values without an axis are for grains of all orientations side by side. In so low a symmetry the axes are the conductivity's principal ones, which are found anew at each doping and temperature. It can conduct under 5% as well along the second and along the third as it does at best, so the coefficient there is of little use.", "The remaining notes are on the crystal's structure and ground state.", "Its volume ends 5% smaller than in the measured structure from which it began. The calculation leaves out thermal and zero-point expansion."]}, "run_times": {"this_property": ["r²SCAN single point, 2 runs (44 atoms): 10 s (30 k-points) and 33 s (120 k-points) on 16 vCPUs (AMD EPYC).", "r²SCAN single point with band energies, 3 runs (44 atoms, 30 k-points): from 17 s (bands at 28 k-points) to 31 s (bands at 65 k-points) on 16 vCPUs (AMD EPYC), summing to 71 s.", "r²SCAN+SOC single point with band energies, 3 runs (44 atoms, 30 k-points): from 32 s (bands at 6 k-points) to 1.9 min (bands at 40 k-points) on 16 vCPUs (Intel Xeon), summing to 3.1 min.", "Gaussian-process model of a hybrid's correction to the bands, 3 runs: 1 to 2 s each on 4 vCPUs (AMD EPYC), summing to 4 s.", "HSE06+SOC single point with band energies, 4 runs (44 atoms, 15 k-points, light settings): from 2.0 min (bands at 9 k-points) to 5.3 min (bands at 6 k-points) on 32 vCPUs, summing to 14 min.", "r²SCAN+SOC single point with band energies, 3 runs (44 atoms, 30 k-points, bands at 79 k-points): 91 s to 7.1 min each on 16 vCPUs (Intel Xeon), summing to 14 min.", "BoltzTraP2, band interpolation and Boltzmann transport, 3 runs (44 atoms, 22 bands): from 33 s (139 irreducible k-points) to 50 s (271 irreducible k-points) on 4 vCPUs (AMD EPYC), summing to 2.1 min.", "Together these used 13 vCPU-hours."]}}